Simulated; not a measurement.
{"formula": "CoNb2O6", "space_group": "Pbcn", "property": "relaxed structure and ground state", "method": {"name": "r²SCAN+U (U = 2.3 eV on Co)", "program": "dft", "in_general": "The crystal is relaxed with density functional theory in a plane-wave PAW code, using r²SCAN+U, with spin. That is r²SCAN, a meta-GGA functional, with Dudarev's U of 1.4 eV on Ti, 1 eV on V, 1 eV on Cr, 1.7 eV on Mn, 2.5 eV on Fe, 2.3 eV on Co, 2.4 eV on Ni, 2.7 eV on Mo and 3 eV on W. DFT starts from a learned potential's guess (PET-MAD or PET-OMat) where that lies near the starting structure, and from the starting structure too where the guess goes far. A few collinear magnetic orders are tried wherever a moment survives, and the relaxation keeps the starting symmetry unless such an order, or an order of the orbitals, lowers it. All this is at 0 K, for perfectly ordered crystals, without zero-point energy, spin–orbit coupling or long-range dispersion forces. Each U acts on the metal's d orbitals, made orthogonal to its neighbours' orbitals. Shinagawa et al. fitted the values to oxides' enthalpies and cathodes' voltages (2026, arXiv:2611.35542), and we refitted V's and Fe's to measured enthalpies, since theirs act on other orbitals and are too strong on these. With a U the d electrons can settle in several states, so the DFT code searches for the lowest within the cell. Where its orbitals have less symmetry than the crystal, the atoms are free to follow. Bonding puts some charge into orbitals that are formally empty, most often under 0.4 of an electron for each orbital and spin, but up to about 0.75 in those that point at the anions around trivalent or tetravalent Mn or Ni. So a d shell's printed occupations add up to more than its ion's count, by about 0.3 for a divalent ion in an oxide, 1 for a trivalent one, 2 for a tetravalent one, and 2 to 4.5 where it is formally empty.", "caveats": ["The reference energies of O₂, F₂, Cl₂ and each metal with a U, and most values of U, were fitted to measured formation enthalpies, which may have included this crystal's."]}, "caution": "Some of these results are doubtful; see the notes after them.", "values": {"volume_Å3_per_atom": 11.4, "density_g_per_cm3": 5.52, "formation_energy_eV_per_atom": -2.664, "band_gap_eV": 2.88, "least_direct_gap_eV": 2.91, "magnetic_order": "ferromagnetic", "net_spin_moment_μB_per_formula_unit": 3.0, "largest_atomic_spin_moment_μB": 2.61}, "structure": {"cell": {"a": 14.157, "b": 5.744, "c": 5.046}, "sites": [["Co", "4c", 0, 0.1588, 0.25], ["Nb", "8d", 0.1598, 0.3188, 0.7482], ["O", "8d", 0.0789, 0.1188, 0.907], ["O", "8d", 0.0958, 0.3947, 0.425], ["O", "8d", 0.2445, 0.3753, 0.0773]], "relaxed_in": "r²SCAN+U (U = 2.3 eV on Co)", "starting_structure": "a measured one from the Crystallography Open Database", "before_relaxation": {"space_group": "Pbcn", "cell": {"a": 14.148, "b": 5.712, "c": 5.045}, "sites": [["Co", "4c", 0, 0.1818, 0.25], ["Nb", "8d", 0.1616, 0.3242, 0.7445], ["O", "8d", 0.0753, 0.1153, 0.8884], ["O", "8d", 0.0952, 0.3966, 0.4329], ["O", "8d", 0.2477, 0.3762, 0.0693]]}}, "measured": ["Measured at an unlisted temperature: a = 14.148 Å, b = 5.712 Å and c = 5.045 Å (Weitzel, Zeitschrift für Kristallographie 144, 238, 1976; COD 8103680). The relaxed volume is 0.6% larger. In the measured cell, the relaxed fractional coordinates put every atom within 0.14 Å of its measured place."], "notes_on_the_results": {"notes": ["Relaxed CoNb₂O₆: space group Pbcn, 36 atoms in the primitive cell, 11.40 Å³ per atom, 5.52 g/cm³", "Neighbours: Co has 6 O (2 at 2.07, 2 at 2.10 and 2 at 2.11 Å) [CoO₆ octahedron, angles 81 to 100°]. Nb has 6 O at 1.81 to 2.30 Å [NbO₆ octahedron, uneven bonds, angles 76 to 106°]. O1 has 1 Nb at 1.81 Å and 2 Co at 2.07 and 2.10 Å. O2 has 2 Nb at 1.92 and 2.08 Å and 1 Co at 2.11 Å. O3 has 3 Nb (1 at 1.95, 1 at 2.07 and 1 at 2.30 Å). The shortest Co–Co distance is 3.11 Å, Nb–Nb 3.27 Å and Co–Nb 3.50 Å.", "Formation energy: −2.664 eV per atom, from Co's fitted energy, bcc Nb (space group Im-3m) and O₂'s fitted energy.", "Magnetism: undecided, since the lowest states are too close to rank with confidence. One has opposed spins and no net moment, and the results here are for another, which is ferromagnetic, with a net moment of 3.00 μB per formula unit (μ₀M = 0.341 T). The moments within atomic spheres, whose radii are about 0.4 of each atom's shortest bond and so grow with it, are Co 2.61, O1 0.04 μB.", "No state is clearly lower than this one, of those found from 12 collinear starts. On the structure relaxed from parallel spins, rougher runs with fewer k-points give the states these energies in meV per Co, by the share of Co–Co pairs that are opposed: none at 3.11 Å, all at 4.66 Å, all at 5.74 Å and half at 7.59 Å, −0.3; none at 3.11 Å, none at 4.66 Å, none at 5.74 Å and all at 7.59 Å, 0.0; none at 3.11 Å, none at 4.66 Å, none at 5.74 Å and half at 7.59 Å, 0.0; parallel, 0; all at 3.11 Å, all at 4.66 Å, none at 5.74 Å and none at 7.59 Å, +2.7. With the full k-points, and relaxed only where that promised a gain, the best other state lies 0.3 meV per Co lower. That is within these runs' error, and here parallel spins are shown. The gap depends on the order: in r²SCAN+U and on the same k-points, the other state, with opposed spins and no net moment, has a gap that is 0.14 eV wider. The list leaves out further states, from +0.7 up.", "Occupations of the d shells' natural orbitals, out of 1 for each spin, with U = 2.3 eV on Co: Co, majority 1.00 × 3, 0.99 × 2 and minority 0.99 × 2, 0.11, 0.10, 0.04.", "These electrons may settle in several states, and this is the lowest that a search found in this cell.", "Band gap (r²SCAN+U): 2.88 eV, indirect, from Γ to a point near k = (0, 0, 0.17). At their nearest, the two edges' k-points lie 0.21 Å⁻¹ apart. Both edges belong to the minority spin. The least direct gap within one spin is 2.91 eV, at a point near k = (0, 0, 0.11). Here k is in the reciprocal axes of the conventional cell."]}, "run_times": {"this_calculation": ["The learned potential PET-OMat, first guess at the structure, which DFT may not use (36 atoms): 11 s on 4 vCPUs (Intel Xeon).", "r²SCAN+U single point, 11 runs (36 atoms): from 14 s (18 k-points, light settings) to 45 s (24 k-points, spin-polarised) on 4 vCPUs, summing to 5.1 min.", "r²SCAN+U single point, 12 runs (spin-polarised): from 9 s (36 atoms, 18 k-points, light settings) to 82 s (72 atoms, 48 k-points) on 16 vCPUs, summing to 7.5 min.", "r²SCAN+U search for the lowest filling of the orbitals, 2 runs (36 atoms, 9 k-points, spin-polarised, light settings): 25 s to 7.0 min each on 4 vCPUs (AMD EPYC).", "r²SCAN+U relaxation (36 atoms, 24 k-points, spin-polarised, 6 steps): 33 s on 16 vCPUs (Intel Xeon).", "r²SCAN+U single point with band energies, 3 runs (36 atoms, 96 k-points, spin-polarised): from 30 s (bands at 7 k-points) to 47 s (bands at 49 k-points) on 16 vCPUs (AMD EPYC), summing to 1.9 min.", "Together these used 3.5 vCPU-hours."]}}